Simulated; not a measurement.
{"formula": "Li6FeO6", "space_group": "R-3", "property": "magnetic ground state among collinear orders", "method": {"name": "r²SCAN+U (U = 2.5 eV on Fe)", "program": "dft", "known_error": "On oxides and halides with a U in our tests, it told rightly whether a magnet has a net moment or is an antiferromagnet in 158 of 184, missed measured ordered moments by 0.3 μB on average, and gave an order to 10 of 11 that really have none. Its competing phases and elements may have used any of our builds. Put on one zero, their energies agreed within 0.13 meV per atom in nine of ten, but about one magnetic run in fifty ended in another state."}, "notes": ["The moments are spins alone, and a site's is that within a sphere whose radius is about 0.4 of its atom's shortest bond."], "caution": "Some of these results are doubtful; see the notes after them.", "structure": {"cell": {"a": 7.679, "c": 6.686}, "sites": [["Li", "18f", 0.0464, 0.2637, 0.6791], ["Fe", "3a", 0, 0, 0], ["O", "18f", 0.0535, 0.2176, 0.1631]], "relaxed_in": "r²SCAN+U (U = 2.5 eV on Fe)", "starting_structure": "a calculated one from the Open Quantum Materials Database"}, "values": {"magnetic_order": "ferromagnetic", "kind_of_order_is_decided_in_this_method": true, "net_moment_μB_per_formula_unit": 4.0, "magnetisation_T": 0.41, "site_moments_μB": {"Fe": 2.64, "O": 0.16}, "spin_polarisation_at_fermi_level_percent": -100, "whole_band_gap_of_the_insulating_spin_eV": 1.95, "list_of_orders": [{"order": "parallel spins", "energy_meV_per_magnetic_atom": 0}, {"order": "spins opposed in 1/6 of the Fe–Fe pairs at 4.96 Å", "energy_meV_per_magnetic_atom": 15.2}, {"order": "spins opposed in 1/3 of the Fe–Fe pairs at 4.96 Å", "energy_meV_per_magnetic_atom": 35}, {"order": "spins opposed in half of the Fe–Fe pairs at 4.96 Å", "energy_meV_per_magnetic_atom": 46}, {"order": "spins opposed in all of the Fe–Fe pairs at 4.96 Å", "energy_meV_per_magnetic_atom": 110}]}, "ground_state": {"method": "r²SCAN+U", "program": "dft", "energy_above_hull_meV_per_atom": 64}, "notes_on_the_results": {"notes": ["By their coarse meshes of k-points, the list's energies can be several meV off.", "The polarisation is averaged over about 0.1 eV, and is negative since it favours the minority spin.", "This is the lowest state found from 13 collinear starts. The list's distances and energies, per Fe, are from rougher runs with fewer k-points, on the structure relaxed from parallel spins. With the two compared states relaxed and with the full k-points, the best other state of short period (spins opposed in 1/3 of the pairs at 4.96 Å) lies 32 meV per Fe higher. An order that turns over less often, as with two layers up and two down, or unevenly, as with one spin in four, lies closer to parallel spins, at +13.4 meV per Fe with the full k-points, but isn't counted as the best other state. The list leaves out further states, from +71 up.", "The Fe ions lie on a symmetry axis and, by a rough count from the net moment, may have their d level partly filled. Uniform strains that split it led to no clearly lower state, but no run started from a Jahn–Teller distortion that alternates from ion to ion. So r²SCAN+U could have missed a gap that needs such a distortion, or an order of the orbitals or charges.", "The electrons with a U may settle in several states, and this is the lowest that a search found in this cell.", "The ground state's Fermi level lies about 0.3 eV below a gap of about 1.3 eV, with 1 hole between them for every 13 atoms. It is a half-metal, with its gap in the majority spin.", "The crystal comes out as a metal with its U, which suits insulators: a U favours moments, and an order of charges or orbitals that would open a gap can be missed."]}}